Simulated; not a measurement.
{"series": "Knocking O, kicked with any ligands of its own, off α-cristobalite SiO₂(101) with 4.9 single silanols per nm², along the normal, after a modification (added HCl)", "what_changes": "the coverage, and with it the site", "about": "These values are gathered from the members' own records, and the series may have further members that aren't given here. A pair of members is compared in the methods that have both. The methods disagree on it if two put it in opposite orders, each by more than any stated margin, and it's otherwise too close to tell if one is within that margin. Signs are counted likewise. A percentage is null where the mean size is within the margin. Agreement between methods doesn't show that they're right.", "quantities": [{"quantity": "the least kick that takes it off, in eV", "methods_and_checks": ["Molecular dynamics in r²SCAN in VASP, on few k-points, with each threshold found to within 3%. Where surfaces are compared, each has one site, chosen for its few bonds to the host, and beside a foreign atom if any is. It needn't be the easiest site. A group's atoms all get the same velocity, and the threshold for a recoil of just one of them could be quite different. A sample was searched again in other functionals. Three thresholds in r²SCAN were checked against electron-beam damage. A threshold's largest part is the energy to free an atom, which was checked by 24 elements' cohesive energies, without zero-point or spin–orbit terms. In r²SCAN those are a mean of 0.36 eV (6%) off, and the differences between elements 0.51 eV (25%), of which 94% have the right sign. The three thresholds meet the marks that were set beforehand, and those differences miss theirs, of 20%. Neither check has a surface of this sort, so it's unchecked."], "members": [{"member": "none: OH from atom 104, with 1 bond to Si", "r²SCAN": 7.14}, {"member": "1 in the cell, or 0.6 per nm²: H₂O from atom 98, with 0 bonds to the rest", "note": "Its own record lists doubts.", "r²SCAN": 0.689}, {"member": "4 in the cell, or 2.5 per nm²: H₃O from atom 97, with 0 bonds to the rest", "note": "OH₂(ClH) leaves. Its own record lists doubts.", "r²SCAN": 1.62}]}, {"quantity": "the frozen removal energy, in eV", "methods_and_checks": ["In VASP, on few k-points. The energy to take the kicked atoms far away with every atom frozen, theirs and the slab's, as single points on the r²SCAN structure. The slab and the free atoms are each neutral, and each the lowest that a few starting spins led to. The other methods start from r²SCAN's electronic states, and only rVV10 has long-range dispersion. Nothing relaxes, so it's more than a desorption energy. It can't be measured."], "members": [{"member": "none: OH from atom 104, with 1 bond to Si", "r²SCAN": 6.15, "r²SCAN+rVV10": 6.22, "PBEsol": 6.46, "RPBE": 5.73, "HSE06": 6.1}, {"member": "1 in the cell, or 0.6 per nm²: H₂O from atom 98, with 0 bonds to the rest", "note": "Its own record lists doubts.", "r²SCAN": 0.7, "r²SCAN+rVV10": 0.78, "PBEsol": 0.73, "RPBE": 0.4, "HSE06": 0.62}, {"member": "4 in the cell, or 2.5 per nm²: H₃O from atom 97, with 0 bonds to the rest", "note": "Its own record lists doubts.", "r²SCAN": 6.3, "r²SCAN+rVV10": 6.39, "PBEsol": 6.22, "RPBE": 5.6, "HSE06": 6.47}], "agreement": {"margin": 0.1, "all methods": {"on_each_member's_sign": {"agree": 3, "disagree": 0}, "on_each_pair's_order": {"agree": 2, "disagree": 1}}, "r²SCAN+rVV10 against r²SCAN": {"on_each_member's_sign": {"agree": 3, "disagree": 0}, "on_each_pair's_order": {"agree": 3, "disagree": 0}, "mean_difference": 0.08, "mean_absolute_difference_as_percent_of_the_mean_size": 1.8, "mean_absolute_difference_in_changes_between_members_as_percent_of_their_mean_size": 0.4}, "PBEsol against r²SCAN": {"on_each_member's_sign": {"agree": 3, "disagree": 0}, "on_each_pair's_order": {"agree": 2, "disagree": 1}, "mean_difference": 0.0867, "mean_absolute_difference_as_percent_of_the_mean_size": 3.2, "mean_absolute_difference_in_changes_between_members_as_percent_of_their_mean_size": 7.0}, "RPBE against r²SCAN": {"on_each_member's_sign": {"agree": 3, "disagree": 0}, "on_each_pair's_order": {"agree": 2, "disagree": 1}, "mean_difference": -0.473, "mean_absolute_difference_as_percent_of_the_mean_size": 10.8, "mean_absolute_difference_in_changes_between_members_as_percent_of_their_mean_size": 7.1}, "HSE06 against r²SCAN": {"on_each_member's_sign": {"agree": 3, "disagree": 0}, "on_each_pair's_order": {"agree": 3, "disagree": 0}, "mean_difference": 0.0133, "mean_absolute_difference_as_percent_of_the_mean_size": 2.3, "mean_absolute_difference_in_changes_between_members_as_percent_of_their_mean_size": 4.5}}}]}